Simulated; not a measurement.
{"formula": "Ga7AlP8", "space_group": "F-43m", "property": "point defect", "of": {"defect": "Mg on Ga's site", "site": ["Ga", "24g", 0.0001, 0.25, 0.25]}, "method": {"name": "HSE06 supercell at one k-point, with the atoms held where r²SCAN left them after a search in PBEsol, and corrected for its size", "program": "VASP 6.6.1, with our DFT code for the band gap and the permittivities, and pydefect 0.10.1 for the correction", "known_error": "Only two deep acceptors' levels were checked, which were 0.06 and 0.13 eV deeper than measured."}, "notes": ["Only the nearest neighbours are listed, so longer bonds may be left out.", "A shallow level's depth isn't the hybrid's own, since the model takes its mass and permittivity from the study in r²SCAN.", "The remaining notes are on the crystal's structure and ground state.", "The gap in r²SCAN is typically 20 to 30% too narrow, by our tests."], "caution": "Some of these results are doubtful; see the notes after them.", "values": {"host_band_gap_eV": 2.27, "stable_charges": [0, -1], "transition_levels": [{"charges": "0/-1", "above_valence_band_eV": 0.07, "below_conduction_band_eV": 2.2, "kind": "shallow acceptor"}]}, "structure": {"cell": {"a": 10.912}, "sites": [["Ga", "4a", 0, 0, 0], ["Ga", "24g", 0.0001, 0.25, 0.25], ["Al", "4b", 0.5, 0.5, 0.5], ["P", "16e", 0.375, 0.375, 0.375], ["P", "16e", 0.875, 0.875, 0.875]], "relaxed_in": "r²SCAN", "starting_structure": "an ordered model of a disordered alloy, made by putting other elements into a structure from the Materials Project or the Crystallography Open Database and relaxing it with the learned potential PET-OMat"}, "ground_state": {"method": "r²SCAN", "program": "our DFT code", "energy_above_hull_meV_per_atom": 2, "magnetic_order": "none"}, "notes_on_the_results": {"notes": ["Charges from +1 to −1 were calculated, in a supercell of 64 atoms whose images lie 10.9 Å apart. There, at one mean-value k-point, away from Γ, VASP relaxed eight defect structures with PBEsol, and then, with r²SCAN, the best at each charge that the defect held. A relaxation stops, often at its first step in the second functional, once it is predicted to gain under 4 meV more in the first or 8 meV in the second, and that gain is counted. One that runs out of steps may have up to 50 meV left. The size correction (after Kumagai and Oba) uses a static permittivity of 11.2. Of two sites it is on the one that is lowest at a charge of −1, by 0.03 eV in PBEsol. Its other charges were started only there, and on another site its levels may differ.", "VASP then ran HSE06 on two of the defect's structures and on the perfect cell, with the atoms held. Those are the states that were stable in r²SCAN or might become so, and the hybrid hasn't tested any other charge. The valence-band top is the perfect cell's highest level, moved by r²SCAN's step from its k-point to the true top, and the gap of 2.3 eV is HSE06's by our DFT code.", "As the Fermi level rises through the gap, the defect's charge goes from 0 to −1. (0/−1) is shallow: no deeper state of its hole was found, and a hydrogen-like model with a calculated band mass of 0.61 free-electron masses binds it by roughly 0.066 eV. No positive state was found to be stable in the gap.", "Counting from the valence-band top, the study from r²SCAN's energies, in the same gap, has (0/−1) shallow, about 0.066 eV from the valence-band top by a hydrogen-like model.", "At a charge of −1, it has 4 P at 2.45 Å, where Ga had 4 P at 2.36 Å.", "In HSE06 some of the charge is in a band at a charge of 0, so that state is left out.", "These further numbers aren't settled. A state at a charge of 0 isn't counted, since some of the charge is in a band. If it is counted, then by HSE06's own states, at 0 and −1, (0/−1) lies 0.14 eV above the valence-band top. The energy of so spread a hole depends on the cell. At its one k-point, the perfect crystal's highest filled level lies 0.19 eV below the valence-band top, and the hole gains up to 0.10 eV by exchange with itself."]}, "run_times": {"this_property": ["Our DFT code, r²SCAN single point (16 atoms, 3×3×3 k-mesh): 6 s on 4 vCPUs (AMD EPYC).", "Our DFT code, HSE06 single point with band energies (16 atoms, 3×3×3 k-mesh, bands at 2 k-points): 29 s on 16 vCPUs (AMD EPYC).", "Our DFT code, r²SCAN single point with band energies (16 atoms, 4×4×4 k-mesh, bands at 4 k-points): 12 s on 4 vCPUs (AMD EPYC).", "Our DFT code, r²SCAN DFPT Γ-point phonons, permittivity and Born charges with their ground state (16 atoms, 4×4×4 k-mesh, 4×4×4 k-mesh for the density and further k-points of its own for the field's response): 49 s on 16 vCPUs (AMD EPYC).", "pydefect, finite-size charge corrections, 8 runs: 2 s each on 4 vCPUs, summing to 16 s.", "Its runs, timed or not, include those on the perfect crystal, and the semilocal search for the defect's structures."]}}